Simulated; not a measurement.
{"formula": "Rb2KAlCl6", "space_group": "Fm-3m", "property": "relaxed structure and formation energy", "method": {"name": "r²SCAN+rVV10", "program": "dft"}, "notes": ["A learned potential took the relaxation's first steps, and DFT finished it. No distortion of lower symmetry was looked for, except any that an order of spins or orbitals brings, so the crystal may be unstable against one.", "The hull is built from a list of measured and predicted phases of these elements, in the same method. Most of those were relaxed by a learned potential and then loosely by DFT, which in a few left the potential's cell as it was.", "The formation energy is relative to bcc Rb, bcc K, fcc Al and Cl₂ molecules.", "Our list of phases has no other structure of this formula, so none was compared.", "The relaxed crystal is itself among the listed phases, one from the Materials Project.", "The gap of a halide in r²SCAN+rVV10 is typically 25 to 35% too narrow, by our tests."], "structure": {"cell": {"a": 10.422}, "sites": [["Rb", "8c", 0.25, 0.25, 0.25], ["K", "4a", 0, 0, 0], ["Al", "4b", 0.5, 0.5, 0.5], ["Cl", "24e", 0.2774, 0, 0]], "relaxed_in": "r²SCAN+rVV10", "before_relaxation": {"source": "a calculated one from the Alexandria database", "space_group": "Fm-3m", "cell": {"a": 10.671}, "sites": [["Rb", "8c", 0.25, 0.25, 0.25], ["K", "4a", 0, 0, 0], ["Al", "4b", 0.5, 0.5, 0.5], ["Cl", "24e", 0.2801, 0, 0]]}}, "values": {"formation_energy_eV_per_atom": -2.153, "energy_above_hull_meV_per_atom": 24, "cohesive_energy_eV_per_atom": 3.57, "band_gap_eV": 5.51, "gap_is_direct": true, "least_direct_gap_eV": 5.51, "density_g_per_cm3": 2.64, "volume_Å3_per_atom": 28.3, "magnetic_order": "none", "dimensions_of_bonding": 3, "is_polar": false, "nearest_neighbours_Å": {"Al–Cl": 2.32, "K–Cl": 2.89, "Rb–Cl": 3.7}, "neighbours": {"Rb": "12 Cl at 3.70 Å [RbCl₁₂ cuboctahedron]", "K": "6 Cl at 2.89 Å [KCl₆ octahedron]", "Al": "6 Cl at 2.32 Å [AlCl₆ octahedron]", "Cl": "1 Al at 2.32 Å, 1 K at 2.89 Å and 4 Rb at 3.70 Å"}, "lowest_mixture_of_other_formulas": [{"formula": "RbAlCl4", "space_group": "Pnma", "share_of_atoms": 0.6, "formation_energy_eV_per_atom": -2.105, "structure_is_from": "the Materials Project"}, {"formula": "KCl", "space_group": "Fm-3m", "share_of_atoms": 0.2, "formation_energy_eV_per_atom": -2.288, "structure_is_from": "the Materials Project"}, {"formula": "RbCl", "space_group": "Pm-3m", "share_of_atoms": 0.2, "formation_energy_eV_per_atom": -2.282, "structure_is_from": "the Materials Project"}], "energy_above_that_mixture_meV_per_atom": 24}, "notes_on_the_results": {"notes": ["The RbCl in the mixture lies 5 meV per atom below its usual form, which is in space group Fm-3m (COD 9009736).", "No moments survive from a start with parallel spins.", "The band gap is direct, at Γ."], "on_the_method": {"known_error": "On compounds with a large volume per atom in our tests, it missed measured formation enthalpies by 0.06 eV per atom and volumes by 1.7% on average. Its competing phases and elements may have used any of our builds. Put on one zero, their energies agreed within 0.13 meV per atom in nine of ten, but about one magnetic run in fifty ended in another state."}}, "run_times": {"relaxation_and_ground_state": ["The learned potential PET-MAD, first guess at the structure, which DFT may not use (10 atoms): 12 s on 4 vCPUs (AMD EPYC).", "r²SCAN+rVV10 single point, 2 runs (10 atoms): 7 s (3×3×3 k-mesh, spin-polarised) and 8 s (5×5×5 k-mesh) on 4 vCPUs (Intel Xeon).", "r²SCAN+rVV10 relaxation (10 atoms, 3×3×3 k-mesh, 5 steps): 13 s on 4 vCPUs (Intel Xeon).", "r²SCAN+rVV10 single point with band energies, 2 runs (10 atoms, 3×3×3 k-mesh): 7 s (bands at 2 k-points) and 10 s (bands at 20 k-points) on 4 vCPUs (Intel Xeon).", "Together these used 3.8 vCPU-minutes."]}}